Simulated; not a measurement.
{"material": "amorphous In₃₉Ga₃₀Zn₁₉Sn₁₂ oxide", "nominal_atomic_percent": {"Ga": 12.17, "In": 15.82, "O": 59.43, "Sn": 4.87, "Zn": 7.71}, "how_its_cells_were_made": "The learned potential PET-MAD-S 1.6 cooled 6 melts of about 100 atoms (starting temperature 3100 to 3600 K) at 69 to 80 K/ps, with its pressure corrected to DFT's, to 45% of their starting temperature, and then to 300 K in a few ps. VASP, in r²SCAN+rVV10 without spin, then relaxed each glass's atoms and volume at 0 K. Springs kept the hot anions from pairing. So fast a quench leaves more disorder than a real glass has, and the composition may really crystallise or unmix.", "cells": 6, "density": {"method": "The volume that VASP's r²SCAN+rVV10 gave after the learned potential's quench.", "known_error": "It was 4% from the measured density (root mean square) in 45 oxide glasses and dense films.", "g_per_cm3": 6.21}, "thermal_conductivity": {"method": "Calculated by the harmonic theory of Allen and Feldman, in r²SCAN+rVV10 without spin, by our plane-wave PAW DFT code. That relaxed each cell's atoms again at its volume, to 0.003 eV/Å, and found its force constants by perturbation theory, at 500 eV and Γ. They were interpolated to 4×4×4 wavevectors, with the long-ranged forces of the Born charges. A mode's diffusivity sums its couplings to the others by the heat flux, and we gave that sum's delta function a Gaussian's standard deviation of 0.99 to 1 meV, which is four spacings of the lower half of the modes. The modes have Bose–Einstein statistics, and the structure is frozen at every temperature. Anharmonicity, the long free paths of sound waves, any electrons' heat and a film's interfaces are left out.", "known_error": "It usually reads low, and it failed its check on films. For about 55 bulk oxide glasses at room temperature, it gave a median 0.8 of the measured value, and 0.65 to 1.1 for eight in ten. About a quarter of those were measured as diffusivities, which we multiplied by our own heat capacities. For 19 oxide and nitride films the median was 0.8 too, but that range was 0.5 to 1.6, and it predicted the changes between one laboratory's films no better than assuming none. In–Zn and In–Ga–Zn oxides read 0.45 to 0.75, and no oxide of Hf or Zr could be checked. Other temperatures are nearly unchecked, and the cold values can be much lower still, as Si₃N₄'s was at 100 K.", "numerical_tests": "In tests on three to fourteen oxide cells each, other k-points, a higher cutoff or HSE06 moved the value at 300 K by under 2%. Twice the atoms moved Al₂O₃'s by 2%, and SiO₂'s by −1 ± 8%. VASP's force constants, with our own sum, agreed within 3% in two cells.", "at_300_k_w_per_m_k": 0.795, "its_standard_error_over_the_cells": 0.02, "by_cell_at_300_k_w_per_m_k": {"1": 0.868, "2": 0.85, "3": 0.802, "4": 0.746, "5": 0.712, "6": 0.791}, "thermal_diffusivity_at_300_k_mm2_per_s": 0.311, "by_temperature_w_per_m_k": {"100 K": 0.448, "150 K": 0.588, "200 K": 0.683, "250 K": 0.749, "300 K": 0.795, "400 K": 0.85, "500 K": 0.881, "600 K": 0.898}}, "minimum_thermal_conductivity": {"method": "Cahill and Pohl's formula, for comparison, with the speeds of sound from Voigt's averages of VASP's r²SCAN+rVV10 elastic constants. For those a learned potential proposed how the ions follow a strain.", "known_error": "For about 75 oxides and nitrides, the value at 300 K was a median 1.0 times the measured one, and 0.7 to 1.6 for eight in ten. Such cells' Young's moduli average about a fifth under the measured ones, so the speeds are probably a tenth low.", "longitudinal_and_transverse_speeds_km_per_s": [4.99, 2.57], "at_300_k_w_per_m_k": 0.93, "at_high_temperature_w_per_m_k": 1.0}, "thermodynamics": {"method": "Our harmonic sums over the same r²SCAN+rVV10 modes of our DFT code, at constant volume.", "known_error": "They weren't checked against measurements. They leave out anharmonicity, expansion, the glass transition and the configurational entropy.", "heat_capacity_j_per_g_k": {"100 K": 0.183, "150 K": 0.266, "200 K": 0.33, "250 K": 0.377, "300 K": 0.412, "400 K": 0.455, "500 K": 0.479, "600 K": 0.493}, "vibrational_entropy_at_300_k_j_per_k_and_mole_of_atoms": 21.4, "zero_point_energy_mev_per_atom": 64.0}, "vibrations": {"method": "Our sums over the same harmonic r²SCAN+rVV10 modes and Allen–Feldman diffusivities of our DFT code, with the cells pooled. A participation ratio is 1 where all atoms share a mode's energy equally.", "known_error": "They weren't checked against measurements. In four cells of various glasses, VASP's wavenumbers agreed within about 5 cm⁻¹ (root mean square). So small a cell describes the lowest band poorly, and overstates a localised mode's participation ratio.", "columns": ["per cent of the modes", "their mean diffusivity in mm²/s", "per cent of the conductivity at 300 K", "their mean participation ratio at Γ", "per cent of the infrared intensity at Γ, by the Born charges of every cell"], "by_wavenumber_per_cm": {"0 to 50": [1.9, 0.799, 6.3, 0.17, 0.3], "50 to 100": [8.8, 0.476, 17.1, 0.27, 1.3], "100 to 150": [11.5, 0.406, 18.8, 0.32, 2.1], "150 to 200": [9.9, 0.368, 14.3, 0.38, 3.8], "200 to 250": [9.0, 0.294, 10.0, 0.39, 6.2], "250 to 300": [7.7, 0.232, 6.5, 0.38, 7.1], "300 to 350": [6.8, 0.203, 4.7, 0.32, 9.6], "350 to 400": [5.6, 0.209, 3.8, 0.25, 10.8], "400 to 450": [5.8, 0.234, 4.0, 0.24, 16.1], "450 to 500": [6.2, 0.248, 4.2, 0.26, 12.8], "500 to 550": [6.0, 0.24, 3.6, 0.25, 9.4], "550 to 600": [5.8, 0.211, 2.8, 0.24, 6.5], "600 to 650": [5.3, 0.186, 2.0, 0.19, 6.1], "650 to 700": [4.6, 0.151, 1.3, 0.14, 4.3], "700 to 750": [3.3, 0.083, 0.5, 0.09, 2.1], "750 to 800": [1.5, 0.034, 0.1, 0.04, 1.3], "800 to 850": [0.2, 0.01, 0.0, 0.02, 0.1]}}, "dielectric_response": {"method": "Perturbation theory in r²SCAN+rVV10 by our DFT code, on a shifted 2×2×2 mesh, with the ions' part from the harmonic modes at Γ. One soft mode can dominate that part in a cell, so these are medians over every cell.", "known_error": "These weren't themselves checked against measurements. In 356 oxide cells both constants were a median 2% above those of a method in VASP, whose static constant erred by about 25% against measured oxides. That one was 1.6 to 1.8 times too high for five of nine films with much La or Zr, and only 0.4 to 0.6 of the four highest measured constants, those of Nb₂O₅, SrTa₂O₆, LaLuO₃ and a bismuth borate.", "electronic_dielectric_constant": 4.17, "static_dielectric_constant": 14.8, "mean_born_charges_e": {"Ga": 2.95, "In": 3.26, "O": -2.08, "Sn": 3.96, "Zn": 2.18}}, "run_times": ["r²SCAN+rVV10 relaxation, perturbation theory with a field and Allen–Feldman sums in our DFT code, 6 runs (99 to 101 atoms): 581 to 695 s each on 16 vCPUs (AMD EPYC)."]}